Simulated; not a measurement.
{"formula": "ZrCoGa5", "space_group": "P4/mmm", "property": "plasma frequency and Fermi velocity", "method": {"name": "r²SCAN", "program": "The DFT code and BoltzTraP2 26.3.1", "known_error": "In our tests on 28 metals, its plasma frequencies missed the measured ones by 13% in the median and were mostly too high, most of all in the magnets Fe and FeSn, at 1.7 and 2.6 times the measured."}, "notes": ["BoltzTraP2 interpolated the bands from 180 irreducible k-points. The sums over the Fermi surface are at 300 K, without spin–orbit coupling. The plasma frequency is Drude's, unscreened. All electrons are taken to have one mean free path λ, which isn't calculated. Correlations that make electrons heavier are left out."], "structure": {"cell": {"a": 4.094, "c": 6.609}, "sites": [["Zr", "1a", 0, 0, 0], ["Co", "1b", 0, 0, 0.5], ["Ga", "1c", 0.5, 0.5, 0], ["Ga", "4i", 0, 0.5, 0.3061]], "relaxed_in": "r²SCAN", "starting_structure": "a calculated one from the Materials Project"}, "values": {"plasma_frequency_eV": 5.03, "rms_fermi_velocity_1e5_m_per_s": 7.08, "resistivity_times_mean_free_path_1e-16_ohm_m2": 14.6, "lowest_plasma_frequency_eV": 3.21, "highest_plasma_frequency_eV": 5.72, "resistivity_times_mean_free_path_along_best_axis_1e-16_ohm_m2": 11.6, "resistivity_times_mean_free_path_along_worst_axis_1e-16_ohm_m2": 29.6}, "ground_state": {"method": "r²SCAN", "program": "dft", "energy_above_hull_meV_per_atom": 0, "magnetic_order": "none"}, "notes_on_the_results": {"notes": ["The plasma frequency is 5.72 eV in the ab plane and 3.21 along c, with a root mean square of 5.03. On their own k-mesh, these sums have 0.31 states per eV and atom at the Fermi level.", "The resistivity times λ is 11.6 × 10⁻¹⁶ Ω m² in the ab plane and 29.6 along c, with a harmonic mean of 14.6."]}, "run_times": {"this_property": ["r²SCAN single point with band energies, 2 runs (7 atoms, 384 k-points): 11 s (bands at 75 k-points) and 14 s (bands at 180 k-points) on 4 vCPUs (AMD EPYC).", "r²SCAN single point with band energies (7 atoms, 384 k-points, bands at 320 k-points): 13 s on 16 vCPUs (AMD EPYC).", "BoltzTraP2, band interpolation and Boltzmann transport, 2 runs (7 atoms, 5 bands): 5 s (75 irreducible k-points) and 5 s (180 irreducible k-points) on 4 vCPUs (AMD EPYC).", "Together these used 5.8 vCPU-minutes."]}}